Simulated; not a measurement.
{"formula": "Ca3IrO6", "space_group": "P2_1/c", "property": "lattice thermal conductivity", "of": {"temperature_K": 600}, "method": {"name": "the phonons' Boltzmann equation with three-phonon, four-phonon and isotope scattering but none by spins, and wave-like tunnelling between branches, on forces from r²SCAN", "program": "The DFT code, phono3py 4.13 and FourPhonon 1.3, with our own scripts for the force constants", "known_error": "In our test of r²SCAN near 300 K on 7 crystals with such strongly damped phonons, it was typically a factor of 1.4 from the measured value, and mostly too low. None of those was a metal or a magnet, or held hydrogen."}, "notes": ["The crystal is taken as perfectly ordered, and any mixing of its elements on one kind of site, as in a solid solution, would usually lower the conductivity, and greatly if their masses differ widely.", "The conductivity is a mean over directions, for the perfect lattice as it is at 0 K, whether or not that survives to this temperature.", "The force constants were fitted to the forces in 36 randomly displaced supercells, with Born charges found by perturbation theory with PBEsol+U, on the crystal as relaxed in that, with a U of 2.5 eV on Ir.", "The strongest bonds set the cubic forces' share, which says little of a loosely held atom.", "The carriers' medians are weighted by the heat that each mode carries, and that of the free path needn't be the product of the other two. These medians follow whichever modes still carry the heat, so more scattering can raise them.", "Branches are counted from the lowest at each wavevector.", "The phonons' mesh has 315 wavevectors, and a listed mode's share of the heat is that of all its equivalent wavevectors together. The modes nearest Γ also stand for the longer waves that the mesh misses, so their shares, and those of the lowest frequencies, depend on the mesh. The four-phonon rates are sampled at random, so the lifetime and share of a mode that is scattered mostly that way can be far off.", "Tunnelling between branches is in the conductivity, and is left out of the shares of the heat and of the medians.", "An element's sites are numbered in the order in which the structure lists them.", "The heat capacity and the diffusivity too are the vibrations' alone.", "Wavevectors q are in the reciprocal axes of the conventional cell.", "The values leave out spin–orbit coupling.", "The remaining notes are on the crystal's structure and ground state.", "The magnetic orders were compared without spin–orbit coupling, which is strong on Ir, and can change which is lowest.", "r²SCAN can choose the wrong magnetic order, or give one to a crystal that really has none."], "caution": "Some of these results are doubtful; see the notes after them.", "structure": {"cell": {"a": 5.518, "b": 5.807, "c": 9.688, "beta": 124.67}, "sites": [["Ca", "2a", 0, 0, 0], ["Ca", "4e", 0.2636, 0.0617, 0.7456], ["Ir", "2d", 0.5, 0, 0.5], ["O", "4e", 0.1586, 0.0515, 0.2738], ["O", "4e", 0.2679, 0.6779, 0.0519], ["O", "4e", 0.4003, 0.2235, 0.0694]], "relaxed_in": "r²SCAN", "starting_structure": "a calculated one from the Open Quantum Materials Database"}, "values": {"conductivity_W_per_m_K": 1.8, "conductivity_by_axis_W_per_m_K": {"a": 1.6, "b": 1.9, "c": 1.8}, "principal_conductivities_W_per_m_K": [1.6, 1.8, 1.9], "isotopically_pure_conductivity_W_per_m_K": 1.8, "conductivity_in_100_nm_grains_W_per_m_K": 1.6, "conductivity_by_axis_within_one_100_nm_grain_W_per_m_K": {"a": 1.5, "b": 1.7, "c": 1.6}, "frequency_below_which_heat_is_carried_in_100_nm_grains_cm-1": {"50%": 69, "90%": 255}, "percent_of_heat_by_the_lowest_three_branches_in_100_nm_grains": 67, "lattice_thermal_diffusivity_mm2_per_s": 0.58, "isochoric_heat_capacity_MJ_per_m3_K": 3.04, "heat_carriers": {"median_free_path_nm": 12, "median_speed_km_per_s": 3.1, "median_lifetime_ps": 2.8, "percent_of_heat_capacity_that_carries_half_the_heat": 0.37}, "frequency_below_which_heat_is_carried_cm-1": {"50%": 57, "90%": 234}, "percent_of_heat_by_frequency_cm-1": {"0 to 50": 35, "50 to 100": 41, "100 to 150": 7, "150 to 200": 5, "200 to 250": 3, "250 to 300": 2, "300 to 350": 2, "over 350": 5}, "percent_of_heat_by_branch": {"1": 22, "2": 26, "3": 25, "4": 2, "5": 2, "6": 1, "7 to 60": 22}, "modes_that_carry_the_most_heat": [{"branch": 3, "at": "q = (0, 1/7, 0)", "equivalent_wavevectors": 2, "frequency_cm-1": 54, "speed_km_per_s": 6.2, "lifetime_ps": 6.4, "percent_of_heat": 4.8}, {"branch": 3, "at": "q = (0, 0, 1/5)", "equivalent_wavevectors": 2, "frequency_cm-1": 53, "speed_km_per_s": 6.0, "lifetime_ps": 6.3, "percent_of_heat": 3.9}, {"branch": 1, "at": "q = (0, 1/7, 0)", "equivalent_wavevectors": 2, "frequency_cm-1": 27, "speed_km_per_s": 3.1, "lifetime_ps": 16, "percent_of_heat": 3.0}, {"branch": 3, "at": "q = (1/9, 0, 0)", "equivalent_wavevectors": 2, "frequency_cm-1": 47, "speed_km_per_s": 5.6, "lifetime_ps": 5.6, "percent_of_heat": 2.9}, {"branch": 3, "at": "q = (0, 1/7, 1/5)", "equivalent_wavevectors": 4, "frequency_cm-1": 72, "speed_km_per_s": 5.4, "lifetime_ps": 3.0, "percent_of_heat": 2.7}, {"branch": 2, "at": "q = (1/9, 0, −1/5)", "equivalent_wavevectors": 2, "frequency_cm-1": 26, "speed_km_per_s": 3.3, "lifetime_ps": 15, "percent_of_heat": 2.6}, {"branch": 3, "at": "q = (1/9, 1/7, −1/5)", "equivalent_wavevectors": 4, "frequency_cm-1": 70, "speed_km_per_s": 5.5, "lifetime_ps": 2.8, "percent_of_heat": 2.6}, {"branch": 3, "at": "q = (1/9, 1/7, 0)", "equivalent_wavevectors": 4, "frequency_cm-1": 73, "speed_km_per_s": 5.5, "lifetime_ps": 2.7, "percent_of_heat": 2.5}], "heat_capacity_weighted_anharmonic_linewidth_percent_of_frequency": 7.8, "cubic_forces_at_classical_thermal_displacements_percent_of_harmonic": 22, "four_phonon_percent_of_heat_carrying_phonons_scattering": 24, "tunnelling_percent_of_conductivity": 39}, "ground_state": {"method": "r²SCAN", "program": "dft", "energy_above_hull_meV_per_atom": 0, "magnetic_order": "antiferromagnetic"}, "notes_on_the_results": {"notes": ["The direction of the lowest principal value lies 5° from a.", "The forces are those of the antiferromagnetic state that was calculated, at 0 K. Its spins then have less symmetry than the crystal, so the fit averages the force constants over their domains, and misses the harmonic forces by 0.3%. Heat that the spins carry is left out, and so is their scattering of phonons. That scattering would lower the lattice's part, above all where the spins are disordered. In our test at 300 K, MnF₂, MnO and MnTe, and NiO and Fe₂O₃ with a U, came out at 0.7 to 1.4 times their measured conductivities, but Cr₂O₃ at 3.4 times.", "The conductivity would be 25% higher without four-phonon scattering, and unchanged in the relaxation-time approximation.", "Our own correction for the longest sound waves, which phono3py's mesh samples poorly, gives 12% of the conductivity.", "The grains' walls are taken to scatter every phonon. The conductivity in grains includes 0.69 W/(m K) of tunnelling, which was calculated again with the walls' scattering added to the modes' widths. The values by axis within one grain include tunnelling.", "Tunnelling isn't calculated again for the mean values without four-phonon scattering and with one isotope of each element, but is held at 0.69 W/(m K).", "By the fitted force constants, the lowest optical mode at Γ is 80 cm⁻¹, moving the atoms mostly along a, with 56% of its kinetic energy on Ir, 26% on O (13% on O2) and 18% on Ca (15% on Ca2); and the lowest mode of the waves that double the cell, at q = (1/2, 0, 0), is 53 cm⁻¹, with 50% of its kinetic energy on Ca (29% on Ca2 and 21% on Ca1) and 50% on O (20% on O1 and 15% on O2). A mode can be low because its atoms are heavy, so these shares needn't show which atom is held most loosely.", "At 600 K its phonons are strongly damped. Heat then also shifts their frequencies, which is left out, and can change the value by a third or more.", "A separate calculation of its harmonic spectrum, by frozen waves, found no imaginary mode at its own wavevectors.", "The remaining notes are on the crystal's structure and ground state.", "Without a U, the gap in r²SCAN of a compound with moments on an open d shell can be several times too narrow."]}, "run_times": {"this_property": ["Drawing of randomly displaced supercells: 3 s on 4 vCPUs (Intel Xeon).", "r²SCAN single point, 40 runs (spin-polarised): from 39 s (120 atoms, 4 k-points) to 3.6 min (200 atoms, 2×2×2 k-mesh) on 16 vCPUs, summing to 58 min.", "PBEsol+U single point, 8 runs (40 atoms, spin-polarised): from 14 s (16 k-points) to 44 s (96 k-points) on 16 vCPUs, summing to 3.3 min.", "PBEsol+U search for the lowest filling of the orbitals (40 atoms, 8 k-points, spin-polarised, light settings): 28 s on 4 vCPUs (AMD EPYC).", "PBEsol+U relaxation (40 atoms, 36 k-points, spin-polarised, 6 steps): 73 s on 16 vCPUs (AMD EPYC).", "PBEsol+U single point with band energies, 3 runs (40 atoms, 90 k-points, spin-polarised): from 47 s (bands at 30 k-points) to 2.3 min (bands at 175 k-points) on 16 vCPUs (AMD EPYC), summing to 3.9 min.", "PBEsol+U DFPT permittivity and Born charges with their ground state (40 atoms, 90 k-points, 144-point k-mesh for the field's response in a reduced basis, spin-polarised): 20 min on 32 vCPUs (Intel Xeon).", "phono3py and FourPhonon, phonon Boltzmann transport with three-phonon scattering and randomly sampled four-phonon processes, after a fit of force constants to given forces (20 atoms, 315 three-phonon q-points): 5.4 min on 16 vCPUs (AMD EPYC).", "Together these used 30 vCPU-hours."]}}